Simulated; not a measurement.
{"formula": "BaY4Si5O17", "space_group": "P2_1/m", "property": "point defect", "of": {"defect": "F on O's site", "site": ["O", "4f", 0.3624, 0.6735, 0.703]}, "method": {"name": "HSE06 supercell at one k-point, with the atoms held where r²SCAN left them after a search in PBEsol, and corrected for its size", "program": "VASP 6.6.1, with our DFT code for the band gap and the permittivities, and pydefect 0.10.1 for the correction", "known_error": "Twenty donors' levels were 0.13 eV from measured ones on average, but the eight deeper than 0.1 eV were 0.3 off and the worst 1.2."}, "notes": ["Only the nearest neighbours are listed, so longer bonds may be left out.", "The remaining notes are on the crystal's structure and ground state.", "The gap in r²SCAN is typically 20 to 30% too narrow, by our tests."], "caution": "Some of these results are doubtful; see the notes after them.", "values": {"host_band_gap_eV": 6.64, "stable_charges": [1, -1], "transition_levels": [{"charges": "+1/-1", "above_valence_band_eV": 4.98, "below_conduction_band_eV": 1.67}]}, "structure": {"cell": {"a": 5.542, "b": 19.794, "c": 6.881, "beta": 106.65}, "sites": [["Ba", "2e", 0.2433, 0.25, 0.3107], ["Y", "4f", 0.3011, 0.0389, 0.6182], ["Y", "4f", 0.3523, 0.6584, 0.0185], ["Si", "2e", 0.0644, 0.25, 0.7807], ["Si", "4f", 0.1968, 0.0608, 0.0956], ["Si", "4f", 0.2284, 0.6358, 0.4927], ["O", "2a", 0, 0, 0], ["O", "2e", 0.3559, 0.25, 0.9186], ["O", "2e", 0.8665, 0.25, 0.9142], ["O", "4f", 0.0184, 0.1837, 0.6304], ["O", "4f", 0.0437, 0.1284, 0.1151], ["O", "4f", 0.1031, 0.5635, 0.5188], ["O", "4f", 0.3624, 0.6735, 0.703], ["O", "4f", 0.3696, 0.0732, 0.9412], ["O", "4f", 0.3741, 0.0342, 0.3131], ["O", "4f", 0.4194, 0.6295, 0.3516]], "relaxed_in": "r²SCAN", "starting_structure": "a calculated one from the Materials Project"}, "ground_state": {"method": "r²SCAN", "program": "our DFT code", "energy_above_hull_meV_per_atom": 0, "magnetic_order": "none"}, "notes_on_the_results": {"notes": ["Charges from +1 to −1 were calculated, in a supercell of 162 atoms whose images lie 10.0 Å apart. There, at one mean-value k-point, away from Γ, VASP relaxed 13 defect structures with PBEsol, and then, with r²SCAN, the best at each charge that the defect held. A relaxation stops, often at its first step in the second functional, once it is predicted to gain under 4 meV more in the first or 8 meV in the second, and that gain is counted. One that runs out of steps may have up to 50 meV left. The size correction (after Kumagai and Oba) uses a static permittivity of 8.8 to 10.8 by axis. Of three sites it is on the one that is lowest at a charge of +1, by 0.68 and 0.73 eV in PBEsol. Its other charges were started only there, and on another site its levels may differ. Of the ten sites that O has, only three were calculated.", "VASP then ran HSE06 on three of the defect's structures and on the perfect cell, with the atoms held. Those are the states that were stable in r²SCAN or might become so, and the hybrid hasn't tested any other charge. The valence-band top is the perfect cell's highest level, moved by r²SCAN's step from its k-point to the true top, and the gap of 6.6 eV is HSE06's by our DFT code.", "As the Fermi level rises through the gap, the defect's charge goes from +1 to −1. (+1/−1) lies 4.98 eV above the valence-band top and 1.67 eV below the conduction-band bottom. It takes more than one electron at once (negative U), and there the charge 0 lies 0.96 eV higher.", "Counting from the valence-band top, the study from r²SCAN's energies, in the same gap, has (+1/−1) at 4.94 eV.", "At a charge of +1, it has 1 Si at 1.67 Å and 1 Y at 2.40 Å, where O had 1 Si at 1.61 Å and 1 Y at 2.21 Å. At a charge of −1, it has 2 Y at 2.20 to 2.28 Å, 3 O at 2.45 to 2.68 Å and 1 Ba at 2.51 Å, where O had 1 Si at 1.61 Å and 1 Y at 2.21 Å (of which 1 Si is now 2.96 Å away), and lies 1.9 Å off the site.", "HSE06 often makes so wide a gap too narrow, by a few tenths of an eV or, in the widest, by over 2 eV, so levels may lie further from one edge or both than is given, and one just inside the true gap may be missed."]}, "run_times": {"this_property": ["Our DFT code, r²SCAN single point (54 atoms, 12 k-points): 11 s on 16 vCPUs (AMD EPYC).", "Our DFT code, HSE06 single point with band energies (54 atoms, 10 k-points, bands at 2 k-points): 4.4 min on 32 vCPUs (AMD EPYC).", "Our DFT code, r²SCAN single point with band energies (54 atoms, 24 k-points, bands at 4 k-points): 20 s on 16 vCPUs (AMD EPYC).", "Our DFT code, r²SCAN DFPT Γ-point phonons, permittivity and Born charges with their ground state (54 atoms, 12 k-points, further k-points of its own for the field's response): 5.2 min on 16 vCPUs (AMD EPYC).", "pydefect, finite-size charge corrections, 14 runs: 2 to 5 s each on 4 vCPUs, summing to 55 s.", "Its runs, timed or not, include those on the perfect crystal, and the semilocal search for the defect's structures."]}}